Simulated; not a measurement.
{"formula": "Ti4SnP2S", "space_group": "P-6m2", "property": "Bader charges", "method": {"name": "r²SCAN, with Bader's analysis of the density", "program": "our DFT code", "known_error": "In our tests on over 100 crystals, our DFT code's and VASP's mean charges of an element differed by 0.01 e in the median, and by about 0.3 e at most, in perchlorates, where our DFT code's match a calculation with all the electrons."}, "notes": ["Sites are numbered by element in the order of the structure's list, and are given only where an element's atoms differ by 0.05 e or more.", "A Bader charge is not an oxidation state: in a salt it's usually smaller, and in an alloy it also counts how the atoms share the space.", "Our own script averages the atoms' charges, and gives any maximum of the density on a bond between two like atoms of a non-metal or metalloid to those atoms.", "Electrons between the atoms, as in an electride, count as an atom's unless the density has a maximum there.", "The values leave out spin–orbit coupling."], "structure": {"cell": {"a": 3.506, "c": 12.573}, "sites": [["Ti", "2g", 0, 0, 0.3735], ["Ti", "2h", "1/3", "2/3", 0.1668], ["Sn", "1a", 0, 0, 0], ["P", "2i", "2/3", "1/3", 0.2672], ["S", "1d", "1/3", "2/3", 0.5]], "relaxed_in": "r²SCAN", "starting_structure": "a calculated one from the Open Quantum Materials Database"}, "values": {"mean_charges_e": {"Ti": 1.43, "Sn": -0.89, "P": -1.74, "S": -1.34}, "charges_of_unlike_sites_e": {"Ti1": 1.52, "Ti2": 1.34}, "mean_basin_volumes_Å3": {"Ti": 10.3, "Sn": 28.7, "P": 21.2, "S": 21.6}}, "ground_state": {"method": "r²SCAN", "program": "our DFT code", "energy_above_hull_meV_per_atom": 54, "magnetic_order": "none"}, "run_times": {"this_property": ["Our DFT code, r²SCAN single point with Bader charges (8 atoms, 784 k-points): 41 s on 4 vCPUs (Intel Xeon)."]}}